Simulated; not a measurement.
{"formula": "Ca4SiI4", "space_group": "C2/m", "property": "electric field gradients and quadrupole couplings", "method": {"name": "r²SCAN+rVV10", "program": "dft", "known_error": "In our tests on 74 crystals, 83 quadrupole couplings of various elements lay typically 10% from the measured ones, and within 25% four times in five, though small ones can be far off."}, "notes": ["The gradients are for atoms at rest. Vzz is the tensor's principal value of largest size. A coupling is the size of eQVzz/h, for the isotope's tabulated quadrupole moment Q (Stone, IAEA, INDC(NDS)-0833, 2021). A site's number counts its element's sites in the structure's order.", "Spin–orbit coupling is left out, which can move the gradients at and beside I. In our tests it moved some heavy elements' by next to nothing, and Bi's in Bi₂Se₃ by over half."], "caution": "Some of these results are doubtful; see the notes after them.", "values": {"sites": {"Ca1": {"Vzz_1e21_V_per_m2": -3.19, "asymmetry": 0.04, "isotope": "43Ca", "quadrupole_coupling_size_MHz": 3.15, "highest_NQR_line_MHz": 0.674}, "Ca2": {"Vzz_1e21_V_per_m2": 2.68, "asymmetry": 0.97, "isotope": "43Ca", "quadrupole_coupling_size_MHz": 2.64, "highest_NQR_line_MHz": 0.508}, "Si": {"Vzz_1e21_V_per_m2": 0.67, "asymmetry": 0.62}, "I1": {"Vzz_1e21_V_per_m2": -9.83, "asymmetry": 0.04, "Vzz_axis": "at 88° to its shortest bond (to Ca)", "isotope": "127I", "quadrupole_coupling_size_MHz": 163, "highest_NQR_line_MHz": 49.0}, "I2": {"Vzz_1e21_V_per_m2": 6.86, "asymmetry": 0.24, "Vzz_axis": "towards a neighbouring Ca", "isotope": "127I", "quadrupole_coupling_size_MHz": 114, "highest_NQR_line_MHz": 33.8}}}, "structure": {"cell": {"a": 14.935, "b": 4.445, "c": 10.884, "beta": 120.13}, "sites": [["Ca", "4i", 0.1799, 0, 0.2742], ["Ca", "4i", 0.4183, 0, 0.0866], ["Si", "2a", 0, 0, 0], ["I", "4i", 0.1916, 0, 0.7949], ["I", "4i", 0.3919, 0, 0.5833]], "relaxed_in": "r²SCAN+rVV10", "starting_structure": "a guess, made by putting other elements into another crystal's structure, and relaxing or resizing it with learned potentials"}, "ground_state": {"method": "r²SCAN+rVV10", "program": "dft", "energy_above_hull_meV_per_atom": 0, "magnetic_order": "none"}, "notes_on_the_results": {"notes": ["By Löwdin's projections, I1's p orbital along the axis of Vzz holds 1.84 electrons, and the two across it 1.79 each on average; I2's p orbital along the axis of Vzz holds 1.78 electrons, and the two across it 1.83 each on average. These counts move charge from anions to cations, so they compare only between sites with like neighbours, and to about 0.03 electron. In our tests an imbalance of under 0.2 electron followed the gradient poorly.", "Where the asymmetry is near 1, Vzz's sign and axis say little.", "The remaining notes are on the crystal's structure and ground state.", "At its size, the gap in r²SCAN+rVV10 is typically 20 to 40% too narrow, by our tests, and can be under half the real one."]}, "run_times": {"this_property": ["r²SCAN+rVV10 single point with electric field gradients (9 atoms, 144 k-points): 7 s on 16 vCPUs (AMD EPYC).", "r²SCAN+rVV10 single point (9 atoms, 144 k-points): 15 s on 16 vCPUs (Intel Xeon).", "Together these used 5.9 vCPU-minutes."]}}